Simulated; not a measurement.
{"formula": "Zn3P2", "space_group": "P4_2/nmc", "property": "relaxed structure and ground state", "method": {"name": "r²SCAN", "program": "VASP 6.6.1", "in_general": "The crystal is relaxed with density functional theory in VASP, a plane-wave PAW code, using r²SCAN, a meta-GGA functional, with spin. DFT starts from a learned potential's guess (PET-MAD or PET-OMat) where that lies near the starting structure, and from the starting structure too where the guess goes far. A few collinear magnetic orders are tried wherever a moment survives, and the relaxation keeps the starting symmetry unless such an order lowers it. All this is at 0 K, for perfectly ordered crystals, without zero-point energy, spin–orbit coupling, a Hubbard U or long-range dispersion forces. VASP gives the energies, forces and stresses, and our own optimiser moves the atoms and the cell, with the stress corrected for the finite cutoff."}, "values": {"volume_Å3_per_atom": 18.28, "density_g_per_cm3": 4.69, "formation_energy_eV_per_atom": -0.274, "cohesive_energy_eV_per_atom": 2.51, "band_gap_eV": 0.67, "least_direct_gap_eV": 0.67, "magnetic_order": "none"}, "structure": {"origin_choice": 2, "cell": {"a": 8.037, "c": 11.321}, "sites": [["Zn", "8g", 0.25, 0.0326, 0.135], ["Zn", "8g", 0.25, 0.5032, 0.3979], ["Zn", "8g", 0.25, 0.5327, 0.8562], ["P", "4c", 0.75, 0.25, 0.0041], ["P", "4d", 0.25, 0.25, 0.4959], ["P", "8f", 0.0043, 0.9957, 0.25]], "relaxed_in": "r²SCAN", "starting_structure": "a measured one from the Crystallography Open Database", "before_relaxation": {"space_group": "P4_2/nmc", "origin_choice": 2, "cell": {"a": 8.078, "c": 11.397}, "sites": [["Zn", "8g", 0.25, 0.0325, 0.1334], ["Zn", "8g", 0.25, 0.5033, 0.3962], ["Zn", "8g", 0.25, 0.5324, 0.8568], ["P", "4c", 0.75, 0.25, 0.0029], ["P", "4d", 0.25, 0.25, 0.4943], ["P", "8f", 0.0043, 0.9957, 0.25]]}}, "measured": ["Measured at an unlisted temperature: a = 8.078 Å and c = 11.397 Å (Zhurnal Strukturnoi Khimii 45, 889, 2004; COD 1539991). The relaxed volume is 1.7% smaller. In the measured cell, the relaxed fractional coordinates put every atom within 0.02 Å of its measured place."], "notes_on_the_results": {"notes": ["Relaxed Zn₃P₂: space group P4_2/nmc, 40 atoms in the primitive cell, 18.28 Å³ per atom, 4.69 g/cm³", "Neighbours: Zn1 has 4 P (1 at 2.35, 2 at 2.38 and 1 at 2.76 Å) and 3 Zn (1 at 2.99 and 2 at 3.04 Å) [ZnP₄ tetrahedron, uneven bonds, angles 102 to 117°]. Zn2 has 4 P (2 at 2.32 and 2 at 2.59 Å) and 5 Zn (1 at 2.99, 2 at 3.04 and 2 at 3.09 Å) [ZnP₄ tetrahedron, uneven bonds, angles 99 to 120°]. Zn3 has 4 P (1 at 2.36, 2 at 2.39 and 1 at 2.77 Å) [ZnP₄ tetrahedron, uneven bonds, angles 101 to 118°]. P1 has 6 Zn (2 at 2.32, 2 at 2.36 and 2 at 2.76 Å). P2 has 6 Zn (2 at 2.32, 2 at 2.35 and 2 at 2.77 Å). P3 has 6 Zn (2 at 2.38, 2 at 2.39 and 2 at 2.59 Å).", "Formation energy: −0.274 eV per atom, from hcp Zn (space group P6_3/mmc) and black P (space group Cmce; measured enthalpies usually start from red P or else from white P, which lies higher).", "Cohesive energy: 2.51 eV per atom, from free atoms. The elements' own are Zn 1.46, P 3.40.", "Magnetism: no moments survive from a start with parallel spins.", "Band gap (r²SCAN): 0.67 eV, direct, at Γ."]}, "run_times": {"this_calculation": ["The learned potential PET-MAD, first guess at the structure, which DFT may not use (40 atoms): 10 s on 4 vCPUs (AMD EPYC).", "VASP, r²SCAN single point (40 atoms, 8 k-points, spin-polarised, light settings): 25 min on 4 vCPUs (AMD EPYC).", "VASP, r²SCAN single point, 2 runs (40 atoms): 7.6 min (36 k-points) and 11 min (32 k-points) on 16 vCPUs.", "The learned potential PET-OMat, finite-difference Hessian to precondition DFT's relaxation (40 atoms): 13 s on 4 vCPUs (Intel Xeon).", "VASP, r²SCAN relaxation (40 atoms, 18 k-points, 4 steps): 28 min on 16 vCPUs (AMD EPYC).", "VASP, r²SCAN single point with band energies (40 atoms, 36 k-points, bands at 46 k-points): 29 min on 16 vCPUs (Intel Xeon).", "Together these used 22 vCPU-hours."]}}